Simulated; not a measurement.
{"formula": "ScFeAl", "space_group": "Amm2", "property": "magnetic ground state among collinear orders", "method": {"name": "r²SCAN", "program": "dft", "known_error": "On metals of V to Ni other than oxides and halides in our tests, it told rightly whether a magnet has a net moment or is an antiferromagnet in 82 of 96, made strong magnets' net moments 14% too large on average, and gave moments to 13 of 22 that have no magnetic order. Its competing phases and elements may have used any of our builds. Put on one zero, their energies agreed within 0.13 meV per atom in nine of ten, but about one magnetic run in fifty ended in another state."}, "notes": ["The moments are spins alone, and a site's is that within a sphere whose radius is about 0.4 of its atom's shortest bond.", "A label such as Sc1 counts that element's sites, in the structure's order.", "Moments that are too large can reverse the polarisation's sign, as they do in iron.", "r²SCAN puts the magnetic metals Cr, Fe and Co too low in energy beside many of their compounds, so one that has been made can seem unstable, most of all where that element is among its competing phases.", "In our tests r²SCAN made most magnetic metals' net moments too large, a few by over half. A weak moment can be several times too large, and even a large one may not be real."], "caution": "Some of these results are doubtful; see the notes after them.", "values": {"magnetic_order": "ferromagnetic", "kind_of_order_is_decided_in_this_method": true, "net_moment_μB_per_formula_unit": 1.69, "magnetisation_T": 0.41, "site_moments_μB": {"Sc1": -0.46, "Sc2": -0.27, "Fe1": 2.53, "Fe2": 2.5, "Fe3": 2.44, "Al1": -0.05}, "spin_polarisation_at_fermi_level_percent": -16, "list_of_orders": [{"order": "parallel spins", "energy_meV_per_magnetic_atom": 0}, {"order": "spins opposed in none of the Fe3–Fe3 pairs at 2.44 Å, none of the Fe1–Fe3 pairs at 2.67 Å and all of the Fe2–Fe3 pairs at 4.50 Å", "energy_meV_per_magnetic_atom": 8.7}, {"order": "spins opposed in none of the Fe3–Fe3 pairs at 2.44 Å, none of the Fe1–Fe3 pairs at 2.67 Å and half of the Fe2–Fe3 pairs at 4.50 Å", "energy_meV_per_magnetic_atom": 17.8}, {"order": "spins opposed in all of the Fe3–Fe3 pairs at 2.44 Å, none of the Fe1–Fe3 pairs at 2.67 Å and all of the Fe2–Fe3 pairs at 4.50 Å", "energy_meV_per_magnetic_atom": 181}]}, "structure": {"cell": {"a": 8.438, "b": 5.202, "c": 8.866}, "sites": [["Sc", "4c", 0.176, 0, 0], ["Sc", "4c", 0.303, 0, 0.3369], ["Fe", "2a", 0, 0, 0.4978], ["Fe", "2b", 0.5, 0, 0.8374], ["Fe", "4d", 0, 0.2341, 0.2552], ["Al", "4c", 0.239, 0, 0.6767], ["Al", "4e", 0.5, 0.2463, 0.0823]], "relaxed_in": "r²SCAN", "starting_structure": "a calculated one from the Materials Project"}, "ground_state": {"method": "r²SCAN", "program": "dft", "energy_above_hull_meV_per_atom": 1}, "notes_on_the_results": {"notes": ["By their coarse meshes of k-points, the list's energies can be several meV off.", "The polarisation is averaged over about 0.1 eV, and is negative since it favours the minority spin.", "The opposed moments on Sc are too small to count in the order's name, and over 0.5 μB they would make it ferrimagnetic.", "This is the lowest state found from 18 collinear starts. The list's distances and energies, per Fe, are from rougher runs with fewer k-points, on the structure relaxed from parallel spins. With the two compared states relaxed and with the full k-points, the best other state lies 4.5 meV per Fe higher. The list leaves out further states, from +88 up."]}}